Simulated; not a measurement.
{"formula": "Pd5Pt2Zn4", "space_group": "C2/m", "property": "plasma frequency and Fermi velocity", "method": {"name": "r²SCAN", "program": "The DFT code and BoltzTraP2 26.3.1", "known_error": "In our tests on 28 metals, its plasma frequencies missed the measured ones by 13% in the median and were mostly too high, most of all in the magnets Fe and FeSn, at 1.7 and 2.6 times the measured."}, "notes": ["The sums over the Fermi surface are at 300 K, without spin–orbit coupling. The plasma frequency is Drude's, unscreened. All electrons are taken to have one mean free path λ, which isn't calculated. Correlations that make electrons heavier are left out."], "caution": "Some of these results are doubtful; see the notes after them.", "values": {"plasma_frequency_eV": 4.76, "rms_fermi_velocity_1e5_m_per_s": 5.89, "resistivity_times_mean_free_path_1e-16_ohm_m2": 13.8, "lowest_plasma_frequency_eV": 3.88, "highest_plasma_frequency_eV": 5.33, "resistivity_times_mean_free_path_along_best_axis_1e-16_ohm_m2": 11.2, "resistivity_times_mean_free_path_along_worst_axis_1e-16_ohm_m2": 20.0}, "structure": {"cell": {"a": 8.942, "b": 3.982, "c": 9.031, "beta": 100.1}, "sites": [["Pd", "2a", 0, 0, 0], ["Pd", "4i", 0.2835, 0, 0.9018], ["Pd", "4i", 0.361, 0, 0.554], ["Pt", "4i", 0.0765, 0, 0.6468], ["Zn", "4i", 0.1943, 0, 0.2803], ["Zn", "4i", 0.4484, 0, 0.1741]], "relaxed_in": "r²SCAN", "starting_structure": "a calculated one from the Alexandria database"}, "ground_state": {"method": "r²SCAN", "program": "dft", "energy_above_hull_meV_per_atom": 62, "magnetic_order": "none"}, "notes_on_the_results": {"notes": ["The plasma frequency is 5.33 eV along b, 4.94 at 18° from a and 3.88 at 18° from the normal to the ab plane, with a root mean square of 4.76. On their own k-mesh, these sums have 0.36 states per eV and atom at the Fermi level.", "The resistivity times λ is 11.2 × 10⁻¹⁶ Ω m² along b, 12.8 at 13° from a and 20.0 at 13° from the normal to the ab plane, with a harmonic mean of 13.8.", "A check of the slopes at some points suggests that the interpolation makes the plasma frequency about 4% too low."]}, "run_times": {"this_property": ["r²SCAN single point with band energies, 33 runs (11 atoms, 300 k-points): from 8 s (bands at 134 k-points) to 57 s (bands at 1,083 k-points) on 16 vCPUs, summing to 15 min.", "BoltzTraP2, band interpolation and Boltzmann transport, 4 runs (11 atoms): from 9 s (5 bands, 134 irreducible k-points) to 61 s (6 bands, 2,684 irreducible k-points) on 4 vCPUs (AMD EPYC), summing to 1.7 min.", "BoltzTraP2, band interpolation and Boltzmann transport, 2 runs (11 atoms, 6 bands): 2.6 min (7,591 irreducible k-points) and 14 min (16,248 irreducible k-points) on 32 vCPUs.", "Together these used 13 vCPU-hours."]}}